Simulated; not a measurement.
{"formula": "CoGeS", "space_group": "P2_1/c", "property": "surface energy and band edges", "of": {"face": "(0 1 0)", "termination": "GeS, with Co at 0.69 Å beneath it as cut"}, "method": {"name": "r²SCAN on a slab, with HSE06 for the band edges that are marked so", "program": "dft", "known_error": "In our tests on ten faces, ionisation energies were on average 0.4 eV off in HSE06 and 0.8 in r²SCAN, and up to 1.1 and 1.7 too low (MgO), and seven faces' affinities 0.3 and 0.4 eV off on average, and up to 0.9 and 1.2; the surface energy is untested."}, "notes": ["The slab has no spin, so any moment that Co would take up at the face is left out.", "The band edges given are the crystal's own.", "Broken Ge–S bonds may be left dangling, and a face that rebonds can have a far lower energy and other band edges.", "The surface stress is rough: in our test on one face of a metal, it went from 0.8 to 1.9 N/m with the mesh and the thickness.", "The slab is bare and stoichiometric. A learned potential (PET-OMat) chose its cut and starting positions, from which r²SCAN relaxed it, with its middle held. A reconstruction may have been missed."], "caution": "Some of these results are doubtful; see the notes after them.", "values": {"surface_energy_J_per_m2": 1.27, "ionisation_energy_eV": 4.99, "electron_affinity_eV": 4.78, "ionisation_energy_hse06_eV": 5.14, "electron_affinity_hse06_eV": 4.71, "work_function_eV": 4.76, "gap_at_face_eV": 0.0, "tensile_surface_stress_averaged_over_directions_N_per_m": -0.5, "outer_atoms_move_out_from_slab_middle_A": {"S": 0.01, "Ge": -0.05}}, "structure": {"cell": {"a": 5.699, "b": 5.673, "c": 5.723, "beta": 112.07}, "sites": [["Co", "4e", 0.2082, 0.0106, 0.1983], ["Ge", "4e", 0.3555, 0.6344, 0.1257], ["S", "4e", 0.1534, 0.1296, 0.8191]], "relaxed_in": "r²SCAN", "starting_structure": "a calculated one from the Alexandria database", "slab": {"atoms": 36, "thickness_A": 17.0, "surface_cell": {"a": 5.7, "b": 5.72, "gamma": 112.1}}}, "ground_state": {"method": "r²SCAN", "program": "dft", "energy_above_hull_meV_per_atom": 22, "magnetic_order": "none"}, "notes_on_the_results": {"notes": ["The face has states of its own at the Fermi level. Moments or a larger reconstruction could open a gap and lower the energy.", "The band edges in HSE06 rest on its gap for the crystal, of 0.43 eV. If this gap lies between the filled and the empty d levels of Co, HSE06 may overstate it, since in pyrite it sets such levels over 1 eV farther apart than GW does (Zhang and Jiang, 2021, Front. Chem. 9, 747972).", "HSE06 was run on a mesh that is coarse for a slab with no gap, so its band edges are less sure.", "The cut breaks 6.6 Co–Ge (2.39 Å) and 6.6 Co–S (2.21 Å) bonds per nm², besides 6.6 Ge–S (3.01 Å) contacts, for the two new faces together.", "The remaining notes are on the crystal's structure and ground state.", "Learned potentials relaxed some other structures of this formula and put them higher, and DFT didn't calculate them, so one may still be lower.", "In r²SCAN, a gap as narrow as this crystal's is often half the real one, or less."]}, "run_times": {"this_property": ["The learned potential PET-OMat, first guess at the structure, which DFT may not use (12 atoms): 8 s on 4 vCPUs (AMD EPYC).", "The learned potential PET-OMat, screening and relaxations of candidate slabs, 3 runs (at most 128 atoms): from 62 s (1 face) to 4.4 min (14 faces) on 16 vCPUs (AMD EPYC), summing to 6.9 min.", "r²SCAN relaxation in a fixed cell (24 atoms, 16 k-points, cell with vacuum, 6 steps): 4 s on one H100 GPU.", "r²SCAN relaxation in a fixed cell, 9 runs (cell with vacuum): from 18 s (36 atoms, 16 k-points, 7 steps) to 57 s (36 atoms, 16 k-points, 5 steps) on 16 vCPUs, summing to 4.8 min.", "r²SCAN relaxation in a fixed cell (24 atoms, 16 k-points, cell with vacuum, 6 steps): 55 s on 4 vCPUs (Intel Xeon).", "r²SCAN single point, 8 runs: from 7 s (24 atoms, 16 k-points, cell with vacuum) to 98 s (36 atoms, 100 k-points, cell with vacuum) on 16 vCPUs, summing to 5.6 min.", "r²SCAN single point, 2 runs: 3 s (12 atoms, 1,200 k-points) and 5 s (24 atoms, 100 k-points, cell with vacuum) on one H100 GPU.", "r²SCAN single point, 6 runs: from 20 s (12 atoms, 175 k-points) to 47 s (24 atoms, 25 k-points, cell with vacuum) on 4 vCPUs (Intel Xeon), summing to 3.5 min.", "HSE06 single point with band energies (12 atoms, 96 k-points, bands at 5 k-points): 76 s on 16 vCPUs (Intel Xeon).", "HSE06 single point (12 atoms, 96 k-points): 74 s on 16 vCPUs (AMD EPYC).", "HSE06 single point with band energies (12 atoms, 96 k-points, bands at 5 k-points): 41 s on 16 vCPUs (AMD EPYC).", "r²SCAN single point with band energies, 2 runs (12 atoms, bands at 1 k-point): 14 s (96 k-points) and 16 s (5×5×5 k-mesh) on 4 vCPUs (Intel Xeon).", "r²SCAN single point with band energies (36 atoms, 25 k-points, bands at 28 k-points, cell with vacuum): 39 s on 16 vCPUs (Intel Xeon).", "HSE06 single point, 4 runs (24 atoms, cell with vacuum): from 28 s (9 k-points) to 2.4 min (16 k-points) on 16 vCPUs, summing to 6.0 min.", "Together these used 7.6 vCPU-hours and 11 s of an H100.", "These runs were for 4 cuts of its faces together."]}}